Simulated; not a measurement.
{"formula": "InAlO3", "space_group": "R-3", "property": "effective masses", "method": {"name": "r²SCAN without spin–orbit coupling or phonons, as the bare bands' conductivity masses, averaged over each edge's carriers at 300 K", "program": "The DFT code and BoltzTraP2 26.3.1", "known_error": "In our tests against HSE06 with spin–orbit coupling, r²SCAN's mean masses were 8% off for the electrons of 12 semiconductors and 13% off for the holes of nine, which were mostly too light."}, "notes": ["A carrier's mass is the harmonic mean over directions.", "The distance to the next band is the least at one k-point, among the states within 0.1 eV of the edge.", "Coordinates of k are in the reciprocal axes of the conventional cell.", "The remaining notes are on the crystal's structure and ground state.", "The gap in r²SCAN is typically 20 to 30% too narrow, by our tests."], "caution": "The crystal's structure or ground state is in some doubt; see the notes after the results.", "values": {"electron_mass_mₑ": 0.31, "electron_masses_by_direction_mₑ": {"in the ab plane": 0.33, "along c": 0.28}, "electron_density_of_states_mass_mₑ": 0.31, "effective_density_of_conduction_states_at_300_K_per_cm3": 4.3e+18, "conduction_bottom_at": "Γ", "distance_to_the_next_conduction_band_eV": 3.16, "hole_mass_mₑ": 2.8, "hole_masses_by_direction_mₑ": {"in the ab plane": 3.5, "along c": 2.0}, "hole_density_of_states_mass_mₑ": 10, "effective_density_of_valence_states_at_300_K_per_cm3": 8.2e+20, "valence_top_at": "near k = (0.26, −0.05, 0.12)", "distance_to_the_next_valence_band_eV": 0.01}, "structure": {"cell": {"a": 5.095, "c": 14.016}, "sites": [["In", "6c", 0, 0, 0.1362], ["Al", "6c", 0, 0, 0.3457], ["O", "18f", 0.0175, 0.3839, 0.9243]], "relaxed_in": "r²SCAN", "starting_structure": "a calculated one from the Open Quantum Materials Database"}, "ground_state": {"method": "r²SCAN", "program": "dft", "energy_above_hull_meV_per_atom": 60, "magnetic_order": "none"}, "notes_on_the_results": {"notes": ["The remaining notes are on the crystal's structure and ground state.", "Another structure of this formula, one from the Materials Project in space group P6_3/mmc, lies 28 meV per atom below the crystal."]}, "run_times": {"this_property": ["r²SCAN single point with band energies, 2 runs (10 atoms, 98 k-points): 6 s (bands at 1 k-point) and 9 s (bands at 78 k-points) on 4 vCPUs (AMD EPYC).", "r²SCAN single point with band energies, 4 runs (10 atoms, 98 k-points): from 6 s (bands at 282 k-points) to 7 s (bands at 320 k-points) on 16 vCPUs (AMD EPYC), summing to 26 s.", "BoltzTraP2, band interpolation and Boltzmann transport (10 atoms, 6 bands, 585 irreducible k-points): 8 s on 4 vCPUs (Intel Xeon).", "Together these used 8.5 vCPU-minutes."]}}